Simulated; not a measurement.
{"formula": "Lu(OH)2Cl", "space_group": "Pnma", "property": "dielectric response", "method": {"name": "r²SCAN perturbation theory for the field, and r²SCAN+rVV10 finite displacements for the vibrations, at 0 K", "program": "dft"}, "notes": ["Harmonic stretches of bonds to H lie several per cent above the real ones.", "Any group that turns in the real crystal, and would add to the static permittivity, is held here in one orientation.", "The indices and the reflectance, at normal incidence, hold well below the gap and above the vibrations, and the polarisability is by Clausius and Mossotti's relation. A single permittivity is a mean over directions, and the single index and the reflectance follow from the mean electronic permittivity. The principal indices are listed lowest first, and the birefringence is their spread.", "Tensors have x along a and y in the plane of a and b, and a Born tensor is that of the atom at its site's listed position, with a row for each direction of the field. An element's sites are numbered in the structure's order.", "The listed frequencies are harmonic, at Γ and transverse, with each degenerate set given once. Stability away from Γ wasn't calculated.", "The remaining notes are on the crystal's structure and ground state.", "The gap in r²SCAN+rVV10 is typically 20 to 30% too narrow, by our tests."], "structure": {"cell": {"a": 12.556, "b": 3.493, "c": 6.138}, "sites": [["Lu", "4c", 0.0537, 0.25, 0.2498], ["O", "4c", 0.0468, 0.25, 0.6306], ["O", "4c", 0.4197, 0.25, 0.5002], ["H", "4c", 0.1181, 0.25, 0.6919], ["H", "4c", 0.3465, 0.25, 0.4508], ["Cl", "4c", 0.2875, 0.25, 0.8877]], "relaxed_in": "r²SCAN+rVV10", "starting_structure": "a measured one from the Crystallography Open Database"}, "values": {"static_permittivity": 9.24, "electronic_permittivity": 3.37, "ionic_permittivity": 5.87, "refractive_index": 1.84, "principal_refractive_indices": [1.8, 1.848, 1.861], "birefringence": 0.061, "reflectance_below_the_gap": 0.087, "electronic_polarisability_Å3_per_formula_unit": 7.09, "static_permittivity_tensor": [[7.31, 0, 0], [0, 11.7, 0], [0, 0, 8.72]], "electronic_permittivity_tensor": [[3.42, 0, 0], [0, 3.46, 0], [0, 0, 3.24]], "born_charges_e": [{"site": "Lu", "mean": 3.65, "tensor": [[3.39, 0, 0.12], [0, 3.96, 0], [0.02, 0, 3.6]]}, {"site": "O1", "mean": -1.71, "tensor": [[-1.57, 0, 0.24], [0, -1.87, 0], [0.32, 0, -1.71]]}, {"site": "O2", "mean": -1.71, "tensor": [[-1.6, 0, 0.25], [0, -1.67, 0], [0.2, 0, -1.85]]}, {"site": "H1", "mean": 0.52, "tensor": [[0.69, 0, 0.15], [0, 0.38, 0], [0.08, 0, 0.48]]}, {"site": "H2", "mean": 0.51, "tensor": [[0.61, 0, 0.06], [0, 0.55, 0], [0.1, 0, 0.36]]}, {"site": "Cl", "mean": -1.25, "tensor": [[-1.52, 0, 0.2], [0, -1.35, 0], [0.2, 0, -0.88]]}], "infrared_active_frequencies_cm-1": [37, 71, 119, 130, 158, 197, 206, 269, 292, 292, 330, 367, 373, 407, 421, 481, 494, 615, 760, 766, 770, 842, 853, 3655, 3656, 3686, 3689], "permittivity_that_each_adds": [0.03, 0.04, 0.76, 1.51, 0.36, 0.74, 0.25, 0.71, 0.0, 0.45, 0.14, 0.12, 0.0, 0.08, 0.01, 0.05, 0.0, 0.38, 0.18, 0.0, 0.0, 0.02, 0.0, 0.01, 0.0, 0.01, 0.0], "other_optical_frequencies_cm-1": [43, 98, 103, 104, 107, 116, 130, 141, 145, 159, 161, 170, 203, 236, 269, 326, 326, 329, 332, 332, 383, 383, 396, 396, 438, 440, 456, 459, 614, 640, 643, 761, 761, 773, 776, 780, 865, 865, 3653, 3659, 3687, 3707], "highest_polar_longitudinal_frequency_cm-1": 3709}, "ground_state": {"method": "r²SCAN+rVV10", "program": "dft", "energy_above_hull_meV_per_atom": 0, "magnetic_order": "none"}, "notes_on_the_results": {"notes": ["Light that passes straight through the layers has indices of 1.800 and 1.861, which differ by 0.061.", "For a field straight across the layers the static permittivity is 7.31. Of the 5.87 that the ions add to the mean permittivity, 1.51 comes from the vibration at 130 cm⁻¹ (kinetic energy 84% Cl and 15% Lu), 0.76 from that at 119 cm⁻¹ (84% Cl and 13% Lu) and 0.74 from that at 197 cm⁻¹ (78% Cl and 15% Lu). The polar vibrations' mean frequency, weighted by what each adds and taken over inverse squares, is 169 cm⁻¹. That leaves out those under 119 cm⁻¹, which together add only 0.08.", "The lowest optical vibration's kinetic energy is 83% Lu and 13% O, and the highest one's 94% H.", "The structure's symmetry forbids piezoelectricity."], "on_the_method": {"known_error": "In our tests against measurements, in r²SCAN, electronic permittivities of main-group and closed-shell compounds were typically 4% too high (65 crystals), and static ones under 20 were 4% off (85, mostly measured at room temperature), but no tested crystal was molecular or hydrogen-bonded."}}, "run_times": {"this_property": ["r²SCAN+rVV10 finite-difference Γ-point phonons with their ground state (24 atoms, 36 k-points): 3.1 min on 16 vCPUs (Intel Xeon).", "r²SCAN DFPT permittivity and Born charges with their ground state (24 atoms, 36 k-points, further k-points of its own for the field's response): 14 s on 16 vCPUs (AMD EPYC).", "Together these used 53 vCPU-minutes."]}}